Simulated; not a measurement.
{"material": "monolayer ZrS₂ on Ta(110)", "family": "contacts to monolayer semiconductors", "design": {"channel": "ZrS2", "contact": "Ta", "face": null}, "system": "monolayer ZrS₂ on Ta(110)", "channel": "ZrS₂", "contact": "Ta", "contact_structure": "bcc", "contact_face": "(110)", "method": "One unstrained sheet on a slab of the contact, relaxed in r²SCAN+rVV10 by our DFT code, with 0.1 eV of Gaussian smearing, from a structure that the learned potential PET-MAD had chosen and relaxed. The free sheet's HSE06 band edges, with spin–orbit shifts from r²SCAN in VASP, are placed by the electrostatic potential at the sheet's innermost atoms. The values are the cells' weighted mean.", "check_against_measurements": {"summary": "Against published spectra of 18 monolayers on clean conductors (such as those of Bruix et al.), hole barriers were 0.20 eV off (root mean square, and 0.64 at worst), and the change from one channel to another 0.13 eV off, while three monolayer transistors' electron barriers (Xing et al. and Liu et al.) were 0.16 to 0.63 eV under the calculated ones. The change from one contact to another is much less sure: in those spectra it was 0.23 eV off, no better than predicting no change (0.20), and in devices, mostly of thicker flakes that were calculated as one sheet, it was 0.34 eV off against 0.42, a gain that rests on one laboratory's series, with only 5 of 14 large calculated changes measured at half their size or more. One more measured contact gave no result, as its relaxation didn't settle. A later comparison, with one spectrum each of MoSSe, WSSe, PtTe₂, phosphorene, arsenene and PbI₂ (such as that of Sakano et al.), was worse: their hole barriers were 0.38 eV off (0.73 for phosphorene), and a change of channel 0.41 eV, against 0.73 for predicting none. Beyond those, only the dichalcogenides of Mo and W, PtSe₂, InSe and GaSe were compared. The other properties, the metallic compounds and most of the other contacts weren't.", "properties": {"electron barrier": {"bar": "missed, with an error of 0.23 eV in a change of contact in spectra, against 0.20 for predicting no change, though it met the bar in devices and, over all the spectra, for a change of channel", "least_change_taken_as_resolved": "0.45 eV"}, "hole barrier": {"bar": "missed, with an error of 0.23 eV in a change of contact in spectra, against 0.20 for predicting no change, though it met the bar in devices and, over all the spectra, for a change of channel", "least_change_taken_as_resolved": "0.45 eV"}}, "failed": {"a barrier's change between two contacts, against spectra": "an error in a change of 0.23 eV, against a bar of 0.40 and 0.20 for predicting no change, though it beat that against devices"}}, "limits": "This is an ideal, clean and static contact to an undoped sheet, unlike a metal that is evaporated straight onto one. The free sheet's edges are moved rigidly, which leaves out the contact's screening of the gap and the mixing of their states. Barriers read from transistors can be far lower. Only pure Fe, Co and Ni have spin, and no charge density wave is looked for, though a contact's free top layer can relax into one. The sheet can shift one thin slab's work function by up to about 0.3 eV.", "caution": "Some of these results are doubtful; see the notes after them.", "definitions": "The electron barrier is the sheet's conduction edge less the Fermi level, and the hole barrier the Fermi level less its valence edge. The spacing is between the two facing planes of atoms. The work of separation parts the two without letting either relax.", "free_sheet": {"structure": "1T", "lattice_A": [3.678, 3.678], "ionisation_energy_eV": 7.059, "electron_affinity_eV": 5.073}, "values": {"electron_barrier_eV": 0.629, "hole_barrier_eV": 1.357, "work_function_of_slab_underside_eV": 4.931, "vacuum_level_change_on_adding_sheet_eV": 0.186, "rigid_work_of_separation_J_per_m2": 3.207, "spacing_between_outer_planes_A": 1.9}, "cells": [{"contact_thickness": "4 planes", "contact_strains": [0.0384, -0.0207], "area_A2": 70.3, "weight": 0.5, "values": {"electron_barrier_eV": 0.625, "hole_barrier_eV": 1.361, "work_function_of_slab_underside_eV": 4.929, "vacuum_level_change_on_adding_sheet_eV": 0.178, "rigid_work_of_separation_J_per_m2": 3.183, "spacing_between_outer_planes_A": 1.902}, "largest_force_eV_per_A": 0.028, "structure_from_learned_potential": {"cell_A": [[-7.356, 0.0, 0.0], [1.839, -9.556, 0.0], [0.0, 0.0, 25.95]], "symbols": ["Zr", "S", "S", "Zr", "S", "S", "Zr", "S", "S", "Zr", "S", "S", "Zr", "S", "S", "Zr", "S", "S", "Ta", "Ta", "Ta", "Ta", "Ta", "Ta", "Ta", "Ta", "Ta", "Ta", "Ta", "Ta", "Ta", "Ta", "Ta", "Ta", "Ta", "Ta", "Ta", "Ta", "Ta", "Ta", "Ta", "Ta", "Ta", "Ta", "Ta", "Ta", "Ta", "Ta", "Ta", "Ta", "Ta", "Ta", "Ta", "Ta"], "positions_A": [[-7.895, -10.271, 16.809], [-7.953, -8.203, 18.708], [-6.195, -8.602, 15.8], [-9.695, -6.94, 17.439], [-9.548, -4.83, 18.817], [-7.756, -5.946, 15.992], [-4.303, -10.107, 17.013], [-4.178, -8.118, 18.742], [-2.448, -8.858, 15.677], [-6.109, -6.872, 17.695], [-6.103, -4.691, 18.95], [-4.312, -5.952, 15.85], [-7.724, -3.646, 17.166], [-7.951, -1.531, 18.472], [-5.624, -2.797, 15.798], [-4.14, -3.757, 17.675], [-4.195, -1.471, 18.548], [-2.466, -3.238, 15.817], [0.053, -0.073, 13.792], [-4.725, -1.075, 13.962], [-2.035, -2.063, 13.795], [0.536, -3.188, 13.742], [-4.122, -4.214, 14.015], [-1.417, -5.241, 13.922], [1.226, -6.418, 14.028], [-3.4, -7.38, 13.896], [-0.735, -8.561, 13.866], [-5.824, -7.963, 11.587], [-3.167, -9.025, 11.587], [-2.35, -0.531, 11.587], [0.306, -1.593, 11.587], [-4.393, -2.654, 11.587], [-1.737, -3.716, 11.587], [0.92, -4.778, 11.587], [-3.78, -5.84, 11.587], [-1.124, -6.902, 11.587], [-6.13, -6.371, 9.213], [-3.474, -7.432, 9.213], [-0.817, -8.494, 9.213], [-7.356, 0.0, 9.213], [-4.7, -1.062, 9.213], [-2.043, -2.124, 9.213], [0.613, -3.185, 9.213], [-4.087, -4.247, 9.213], [-1.43, -5.309, 9.213], [-6.437, -4.778, 7.0], [-3.78, -5.84, 7.0], [-1.124, -6.902, 7.0], [-5.824, -7.963, 7.0], [-3.167, -9.025, 7.0], [-2.35, -0.531, 7.0], [-7.05, -1.593, 7.0], [-4.393, -2.654, 7.0], [-1.737, -3.716, 7.0]]}, "structure_after_dft": {"cell_A": [[-7.356, 0.0, 0.0], [1.839, -9.556, 0.0], [0.0, 0.0, 25.95]], "symbols": ["Zr", "S", "S", "Zr", "S", "S", "Zr", "S", "S", "Zr", "S", "S", "Zr", "S", "S", "Zr", "S", "S", "Ta", "Ta", "Ta", "Ta", "Ta", "Ta", "Ta", "Ta", "Ta", "Ta", "Ta", "Ta", "Ta", "Ta", "Ta", "Ta", "Ta", "Ta", "Ta", "Ta", "Ta", "Ta", "Ta", "Ta", "Ta", "Ta", "Ta", "Ta", "Ta", "Ta", "Ta", "Ta", "Ta", "Ta", "Ta", "Ta"], "positions_A": [[-7.918, -10.264, 16.723], [-8.037, -8.236, 18.688], [-6.238, -8.572, 15.798], [-9.778, -6.999, 17.376], [-9.562, -4.879, 18.7], [-7.77, -6.001, 16.001], [-4.303, -10.162, 16.834], [-4.238, -8.193, 18.662], [-2.435, -8.851, 15.623], [-6.178, -6.924, 17.749], [-6.178, -4.688, 18.87], [-4.412, -5.967, 15.838], [-7.714, -3.622, 16.92], [-7.947, -1.567, 18.337], [-5.536, -2.844, 15.75], [-4.176, -3.766, 17.718], [-4.205, -1.469, 18.484], [-2.549, -3.305, 15.794], [0.07, -0.082, 13.815], [-4.7, -1.083, 13.976], [-2.034, -2.059, 13.826], [0.501, -3.185, 13.786], [-4.132, -4.235, 13.986], [-1.416, -5.242, 13.944], [1.215, -6.415, 13.986], [-3.405, -7.367, 13.904], [-0.707, -8.547, 13.868], [-5.824, -7.963, 11.58], [-3.167, -9.025, 11.58], [-2.35, -0.531, 11.58], [0.306, -1.593, 11.58], [-4.393, -2.654, 11.58], [-1.737, -3.716, 11.58], [0.92, -4.778, 11.58], [-3.78, -5.84, 11.58], [-1.124, -6.902, 11.58], [-6.13, -6.371, 9.276], [-3.474, -7.432, 9.276], [-0.817, -8.494, 9.276], [-7.356, 0.0, 9.276], [-4.7, -1.062, 9.276], [-2.043, -2.124, 9.276], [0.613, -3.185, 9.276], [-4.087, -4.247, 9.276], [-1.43, -5.309, 9.276], [-6.437, -4.778, 7.054], [-3.78, -5.84, 7.054], [-1.124, -6.902, 7.054], [-5.824, -7.963, 7.054], [-3.167, -9.025, 7.054], [-2.35, -0.531, 7.054], [-7.05, -1.593, 7.054], [-4.393, -2.654, 7.054], [-1.737, -3.716, 7.054]]}}, {"contact_thickness": "5 planes", "contact_strains": [0.0384, -0.0207], "area_A2": 70.3, "weight": 0.5, "values": {"electron_barrier_eV": 0.634, "hole_barrier_eV": 1.352, "work_function_of_slab_underside_eV": 4.933, "vacuum_level_change_on_adding_sheet_eV": 0.194, "rigid_work_of_separation_J_per_m2": 3.231, "spacing_between_outer_planes_A": 1.898}, "largest_force_eV_per_A": 0.021, "structure_from_learned_potential": {"cell_A": [[-7.356, 0.0, 0.0], [1.839, -9.556, 0.0], [0.0, 0.0, 28.282]], "symbols": ["Zr", "S", "S", "Zr", "S", "S", "Zr", "S", "S", "Zr", "S", "S", "Zr", "S", "S", "Zr", "S", "S", "Ta", "Ta", "Ta", "Ta", "Ta", "Ta", "Ta", "Ta", "Ta", "Ta", "Ta", "Ta", "Ta", "Ta", "Ta", "Ta", "Ta", "Ta", "Ta", "Ta", "Ta", "Ta", "Ta", "Ta", "Ta", "Ta", "Ta", "Ta", "Ta", "Ta", "Ta", "Ta", "Ta", "Ta", "Ta", "Ta", "Ta", "Ta", "Ta", "Ta", "Ta", "Ta", "Ta", "Ta", "Ta"], "positions_A": [[-9.696, -6.937, 19.77], [-9.548, -4.829, 21.151], [-7.756, -5.945, 18.324], [-11.496, -3.753, 20.008], [-11.553, -1.468, 20.884], [-9.822, -3.236, 18.15], [-6.108, -6.874, 20.026], [-6.1, -4.693, 21.282], [-4.312, -5.951, 18.18], [-7.725, -3.645, 19.501], [-7.954, -1.532, 20.809], [-5.626, -2.797, 18.132], [-9.733, -0.717, 19.144], [-9.794, 1.358, 21.042], [-8.035, 0.952, 18.134], [-6.146, -0.55, 19.348], [-6.016, 1.44, 21.077], [-4.288, 0.696, 18.012], [0.053, -0.072, 16.123], [-4.725, -1.076, 16.294], [-2.035, -2.063, 16.126], [0.537, -3.188, 16.073], [-4.12, -4.214, 16.346], [-1.42, -5.244, 16.25], [1.225, -6.417, 16.355], [-3.403, -7.382, 16.227], [-0.738, -8.562, 16.196], [-5.824, -7.963, 13.922], [-3.167, -9.025, 13.922], [-2.35, -0.531, 13.922], [0.306, -1.593, 13.922], [-4.393, -2.654, 13.922], [-1.737, -3.716, 13.922], [0.92, -4.778, 13.922], [-3.78, -5.84, 13.922], [-1.124, -6.902, 13.922], [-6.13, -6.371, 11.581], [-3.474, -7.432, 11.581], [-0.817, -8.494, 11.581], [-7.356, 0.0, 11.581], [-4.7, -1.062, 11.581], [-2.043, -2.124, 11.581], [0.613, -3.185, 11.581], [-4.087, -4.247, 11.581], [-1.43, -5.309, 11.581], [-6.437, -4.778, 9.204], [-3.78, -5.84, 9.204], [-1.124, -6.902, 9.204], [-5.824, -7.963, 9.204], [-3.167, -9.025, 9.204], [-2.35, -0.531, 9.204], [-7.05, -1.593, 9.204], [-4.393, -2.654, 9.204], [-1.737, -3.716, 9.204], [-6.743, -3.185, 7.0], [-4.087, -4.247, 7.0], [-1.43, -5.309, 7.0], [-6.13, -6.371, 7.0], [-3.474, -7.432, 7.0], [-0.817, -8.494, 7.0], [-7.356, 0.0, 7.0], [-4.7, -1.062, 7.0], [-2.043, -2.124, 7.0]]}, "structure_after_dft": {"cell_A": [[-7.356, 0.0, 0.0], [1.839, -9.556, 0.0], [0.0, 0.0, 28.282]], "symbols": ["Zr", "S", "S", "Zr", "S", "S", "Zr", "S", "S", "Zr", "S", "S", "Zr", "S", "S", "Zr", "S", "S", "Ta", "Ta", "Ta", "Ta", "Ta", "Ta", "Ta", "Ta", "Ta", "Ta", "Ta", "Ta", "Ta", "Ta", "Ta", "Ta", "Ta", "Ta", "Ta", "Ta", "Ta", "Ta", "Ta", "Ta", "Ta", "Ta", "Ta", "Ta", "Ta", "Ta", "Ta", "Ta", "Ta", "Ta", "Ta", "Ta", "Ta", "Ta", "Ta", "Ta", "Ta", "Ta", "Ta", "Ta", "Ta"], "positions_A": [[-9.765, -6.974, 19.645], [-9.568, -4.869, 21.006], [-7.744, -5.965, 18.316], [-11.538, -3.738, 20.043], [-11.566, -1.447, 20.814], [-9.917, -3.281, 18.122], [-6.172, -6.91, 20.071], [-6.179, -4.672, 21.189], [-4.417, -5.956, 18.153], [-7.728, -3.595, 19.244], [-7.944, -1.544, 20.672], [-5.549, -2.825, 18.071], [-9.753, -0.69, 19.053], [-9.879, 1.344, 20.996], [-8.075, 0.997, 18.116], [-6.146, -0.584, 19.162], [-6.059, 1.396, 20.971], [-4.27, 0.696, 17.936], [0.071, -0.077, 16.136], [-4.702, -1.086, 16.297], [-2.026, -2.055, 16.152], [0.504, -3.191, 16.096], [-4.132, -4.233, 16.311], [-1.419, -5.249, 16.26], [1.214, -6.421, 16.306], [-3.402, -7.364, 16.238], [-0.703, -8.542, 16.19], [-5.824, -7.963, 13.894], [-3.167, -9.025, 13.894], [-2.35, -0.531, 13.894], [0.306, -1.593, 13.894], [-4.393, -2.654, 13.894], [-1.737, -3.716, 13.894], [0.92, -4.778, 13.894], [-3.78, -5.84, 13.894], [-1.124, -6.902, 13.894], [-6.13, -6.371, 11.607], [-3.474, -7.432, 11.607], [-0.817, -8.494, 11.607], [-7.356, 0.0, 11.607], [-4.7, -1.062, 11.607], [-2.043, -2.124, 11.607], [0.613, -3.185, 11.607], [-4.087, -4.247, 11.607], [-1.43, -5.309, 11.607], [-6.437, -4.778, 9.282], [-3.78, -5.84, 9.282], [-1.124, -6.902, 9.282], [-5.824, -7.963, 9.282], [-3.167, -9.025, 9.282], [-2.35, -0.531, 9.282], [-7.05, -1.593, 9.282], [-4.393, -2.654, 9.282], [-1.737, -3.716, 9.282], [-6.743, -3.185, 7.07], [-4.087, -4.247, 7.07], [-1.43, -5.309, 7.07], [-6.13, -6.371, 7.07], [-3.474, -7.432, 7.07], [-0.817, -8.494, 7.07], [-7.356, 0.0, 7.07], [-4.7, -1.062, 7.07], [-2.043, -2.124, 7.07]]}}], "notes_on_the_results": {"notes": ["a bond in the sheet has changed by over 10%, so the barriers only say where the free sheet's edges would lie"]}, "run_times": ["starting structure from the learned potential PET-MAD, 2 runs (54 to 63 atoms): 50 to 65 s each on 16 vCPUs (AMD EPYC).", "r²SCAN+rVV10 relaxation in our DFT code, 2 runs (54 to 63 atoms): 245 to 358 s each on 16 vCPUs (AMD EPYC).", "r²SCAN+rVV10 single point in our DFT code, 2 runs (54 to 63 atoms): 116 to 389 s each on 16 vCPUs (AMD EPYC, Intel Xeon).", "r²SCAN+rVV10 single points on the whole and its two parts in our DFT code, 2 runs (54 to 63 atoms): 102 to 203 s each on 16 vCPUs (AMD EPYC, Intel Xeon)."]}